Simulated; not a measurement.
{"title": "HF breaking the Ge–Ge back bond of (*Ge)₃GeH, with H₂O as the proton's relay, on Ge(111), with one H on each top Ge atom", "sort": "cleavage of a back bond", "process": "chemical etching, by neutral molecules or atoms in a vacuum, with no ions, light or solvent", "equation": "(*Ge)₃GeH + HF(g) + H₂O(g) → (*Ge)₂GeHF + *GeH + H₂O(g)", "notation": "A star marks an atom that is bound to the rest of the solid, a dot a dangling bond, and (g) one molecule or atom in the gas.", "surface": "Ge(111), with one H on each top Ge atom.", "molecules": ["HF, hydrogen fluoride", "H₂O, water"], "series": [{"series": "A molecule breaks one of a surface atom's bonds (the proton's relay: H₂O; the surface: Ge(111), with one H on each top Ge atom; the site: 1; the bond: to *Ge (a back bond); the atom's end groups: H; the atom's bonds to the solid: 3)", "what_changes": "the etchant", "here": "HF"}, {"series": "A molecule breaks one of a surface atom's bonds (the etchant: HF; the surface: Ge(111), with one H on each top Ge atom; the site: 1; the bond: to *Ge (a back bond); the atom's end groups: H; the atom's bonds to the solid: 3)", "what_changes": "the proton's relay", "here": "H₂O"}, {"series": "A molecule breaks one of a surface atom's bonds (the etchant: HF; the proton's relay: H₂O; the surface: Ge(111), with one H on each top Ge atom; the site: 1; the bond: to *Ge (a back bond); the atom's bonds to the solid: 3)", "what_changes": "the atom's end groups", "here": "H"}, {"series": "A molecule breaks one of a surface atom's bonds (the etchant: HF; the proton's relay: H₂O; the atom's end groups: H; the atom's bonds to the solid: 3; the kind of bond: one to the solid)", "what_changes": "the surface and its site, and where an atom has unlike bonds the one that breaks", "here": "Ge(111), with one H on each top Ge atom; site 1; (*Ge)₃GeH; bond to *Ge (a back bond)"}], "method": {"slab": "The slab was cut from the bulk crystal, with 3 bilayers and an H-capped back. The lowest bilayer and its H are held. For this record DFT relaxed all but the 27 held atoms of the slab's 72 (Ge₅₄H₁₈), in a periodic cell of 12.00 by 12.00 Å at 120° (1.25 nm²) that is 25 Å high. The cell's sides and the held atoms' places were set beforehand, with our DFT code, another plane-wave PAW code.", "dft": "Plane-wave PAW DFT in VASP 6.6.1, with a cutoff of 500 eV, a 2×2 mesh of k-points shifted from Γ by 0.5 and 0.5 of a step, Gaussian smearing of 0.01 eV and a dipole correction. Each gas is one molecule in a box, at the same cutoff. The PAW datasets are VASP's F_GW_new, Ge_GW, Ge_d, H_GW and O_GW_new, whose projectors are applied in real space on slabs. Of an element's two, the one with the d shell as valence is for its atoms in the bonds that the search named, those that leave, those bound to N, O or F before the step, and a gas's. Structures were converged on r²SCAN+rVV10's own forces, to 0.03 eV/Å unless a doubt says otherwise, by our optimiser, in which a learned potential only chooses the next point. A few later relaxations took BFGS steps instead. Each energy is then a single point from a fresh start, with its total moment held at a whole number. Where a closed shell on a slab had orbitals that polarise easily, or a narrow gap, a start with opposed moments was tried too, and a triplet if that won, if the gap was narrow or, in r²SCAN+rVV10, if one atom had filled and empty levels close together. A molecule with a small gap was tried at other total moments. Other methods began from r²SCAN+rVV10's moments, and on a slab kept an open shell's total. The lowest state is given, and that search can miss a lower one. The values in HSE06-D3(BJ), rev-vdW-DF2 and RPBE are such single points on r²SCAN+rVV10's structures, and not those methods' own minima or saddles. RPBE has no dispersion term, so can put a state that dispersion binds, as it does a large adsorbed molecule, far too high. Short launches in RPBE start each run, seed its spins, and print the charges of r²SCAN+rVV10's orbitals, which they then hold still. Their energies and forces, of which VASP can warn, aren't used. HSE06's exact exchange is on VASP's coarser grid (PRECFOCK = Fast), which by an estimate puts about 1% of such cases off by 0.02 to 0.05 eV, or over 10% of a small value.", "search": "Paths were searched with the potential PET-MAD (PET-MAD-S 1.6, learned from r²SCAN without spin), with D3(BJ) added. From 3 choices of reacting atoms it relaxed 158 poses with the bonds half made, tried to climb from 8 of them to saddles, and drove the bonds from 16 other starts, and found 5 paths, repeats included. 4 of the lowest paths were then tried in DFT. The record gives one that runs downhill from the gas if there is one, and otherwise the lowest, preferring those without side reactions. Each saddle has a negative curvature in DFT, and was followed down on both sides. A lower path, or another reaction altogether, may exist. Any barrier between the gas and the path's start wasn't searched for in DFT. Beside those counts, a second search from 26 new starts, with another learned potential, offered DFT two further paths. The lowest product was also sought by a second search, from new starts.", "clusters": "A value “on a cluster” is the slab's in HSE06-D3(BJ), plus the named method's less HSE06-D3(BJ)'s on H19FGe7O, which is cut from each structure around the reacting atoms, with H on its 13 cut bonds. A gas is its own cluster. Those runs are PySCF's, all-electron and scalar-relativistic (X2C), with density fitting and no counterpoise correction. The functionals are in x2c-TZVPPall with added diffuse functions, and the VV10 and rVV10 terms are evaluated on densities that were converged without them. Whatever the cluster leaves out, such as most of a molecule's binding by dispersion, stays the hybrid's. As a test of the cut, the change from r²SCAN+rVV10 to HSE06-D3(BJ) in the barrier differs by 0.02 eV between cluster and slab, or 1% of that value. In six steps of deposition, ωB97M-V's values on a cluster lay a mean 0.07 eV (6%) from its values on the whole slab in our DFT code, mostly binding more, and 0.19 eV (25%) for one adsorption.", "zero_point_terms": "They are harmonic, from the vibrations of 15 atoms at and around the reacting bonds, with all the others held. DFT's are from central differences of 0.03 Å, which soften the turning of an X–H, so that a free H₂'s or HF's reads up to about 200i cm⁻¹. "}, "known_errors": ["Where 17 saddles from the same search were set against experiments, mostly for small molecules on silicon and metals, r²SCAN+rVV10's energy from the gas was off by 0.38 eV on average (70% of their mean size), and too low in 16. Against seven measured activation energies of eliminations from silanes, halodisilanes and germanes in the gas, r²SCAN+rVV10 with zero-point terms was off by 0.18 eV on average (8%), and missed our mark on the changes between like reactions (0.28 eV off, or about 100% of their mean size). On those molecules ωB97M-V (7%) and CCSD(T) (5%) met our marks. The highest step of one atom's removal didn't predict the measured activation energies of eight whole etches of Si and SiO₂, and missed our mark. Three of those, all by halogens or their atoms, had a stage for which no path to a stable product was found, and the other five were off by 0.8 eV on average (about 80%). These checks, and any counts of repeated searches, are from calculations in our DFT code, another code. The quickest 26 of 28 steps that were searched afresh in both codes had the same sort of outcome, though in one a search found only a part of the path. Their r²SCAN+rVV10 barriers and other energies differed by a mean 0.018 eV (under 2%), and by at most 0.05 eV but for two reaction energies (0.13 and 0.28 eV), whose searches probably found different products. The other 2 weren't compared.", "In a random 44 steps with a whole barrier, a harder search from another seed moved that by a mean 0.04 eV (3%), and lowered no highest saddle by over 0.05 eV, but in two it found only a barrier 0.3 or 0.5 eV (5 or 48%) higher. Of eight with a partial or stray path, it lowered one by 1.05 eV (75% of those barriers' mean). Of 11 with no barrier, it gave a saddle in one. ", "Energies are electronic ones, extrapolated to no smearing, with no zero-point, thermal or entropy terms and no spin–orbit coupling. They hold for this slab and coverage, and the slab's size wasn't varied for this case."], "reacting_bonds": {"mechanism_searched": "The reacting Ge atom gains F, and the Ge atom from which it parts gains H. The proton goes by way of H₂O, which takes it and gives up one of its own.", "site_and_mechanism": "by a relay", "bonds_to_form": ["Ge46–F73", "O75–H74", "Ge40–H76"], "bonds_to_break": ["F73–H74", "O75–H76", "Ge46–Ge40"]}, "outcome": "One saddle was found on the path.", "values": [{"quantity": "barrier", "definition": "The energy of the saddle less that of the path's start.", "eV": {"r²SCAN+rVV10": 2.29, "HSE06-D3(BJ)": 2.56, "rev-vdW-DF2": 2.12, "RPBE": 2.49, "ωB97M-V on a cluster": 2.59}, "agreement": "The slab's 3 methods with dispersion span 0.44 eV, or 19% of r²SCAN+rVV10's value.", "zero_point_term_to_add_eV": {"r²SCAN+rVV10": -0.15}}, {"quantity": "saddle's energy from the gas", "definition": "The energy of the saddle less that of the reactants apart. It's negative where the saddle lies below the gas's level.", "eV": {"r²SCAN+rVV10": 1.57, "HSE06-D3(BJ)": 1.92, "rev-vdW-DF2": 1.47, "RPBE": 2.3, "ωB97M-V on a cluster": 1.97}, "agreement": "The slab's 3 methods with dispersion agree on the sign, and span 0.45 eV, or 29% of r²SCAN+rVV10's value. RPBE, without dispersion, has the same sign as r²SCAN+rVV10.", "zero_point_term_to_add_eV": {"r²SCAN+rVV10": 0.0}}, {"quantity": "reverse barrier", "definition": "The energy of the saddle less that of the path's end.", "eV": {"r²SCAN+rVV10": 1.32, "HSE06-D3(BJ)": 1.47, "rev-vdW-DF2": 1.16, "RPBE": 1.42, "ωB97M-V on a cluster": 1.65}, "agreement": "The slab's 3 methods with dispersion span 0.31 eV, or 23% of r²SCAN+rVV10's value.", "zero_point_term_to_add_eV": {"r²SCAN+rVV10": -0.07}}, {"quantity": "adsorption energy", "definition": "The energy of the path's start less that of the reactants apart. It's negative where the gas binds, before it reacts. Only places near the reacting sites were searched.", "eV": {"r²SCAN+rVV10": -0.72, "HSE06-D3(BJ)": -0.64, "rev-vdW-DF2": -0.65, "RPBE": -0.19, "ωB97M-V on a cluster": -0.62}, "agreement": "The slab's 3 methods with dispersion agree on the sign, and span 0.08 eV, or 11% of r²SCAN+rVV10's value. RPBE, without dispersion, has the same sign as r²SCAN+rVV10.", "zero_point_term_to_add_eV": {"r²SCAN+rVV10": 0.15}}, {"quantity": "reaction energy", "definition": "The energy of the products apart less that of the reactants apart. It's negative where the step releases energy. The surface after was relaxed from this path's end, and may not be in its lowest form.", "eV": {"r²SCAN+rVV10": 0.55, "HSE06-D3(BJ)": 0.73, "rev-vdW-DF2": 0.58, "RPBE": 0.92, "ωB97M-V on a cluster": 0.6}, "agreement": "The slab's 3 methods with dispersion agree on the sign, and span 0.18 eV, or 33% of r²SCAN+rVV10's value. RPBE, without dispersion, has the same sign as r²SCAN+rVV10.", "zero_point_term_to_add_eV": {"r²SCAN+rVV10": 0.01}}, {"quantity": "reaction energy to the lowest product found", "definition": "The same equation's energy, to the lowest product found, which was built from another form of it by exchanging the places of unlike groups on one or two atoms, and relaxed by DFT. No path to that product was calculated. This case's series take this value. Its route or site: by a relay. In it Ge40 is bonded to H76, Ge31, Ge50 and Ge49; Ge46 is bonded to H64, F73, Ge39 and Ge37; F73 is bonded to Ge46; H76 is bonded to Ge40.", "eV": {"r²SCAN+rVV10": 0.41, "HSE06-D3(BJ)": 0.6, "rev-vdW-DF2": 0.46, "RPBE": 0.82}, "agreement": "The slab's 3 methods with dispersion agree on the sign, and span 0.19 eV, or 46% of r²SCAN+rVV10's value. RPBE, without dispersion, has the same sign as r²SCAN+rVV10."}, {"quantity": "reaction energy before anything leaves", "definition": "The energy of the path's end less that of the reactants apart.", "eV": {"r²SCAN+rVV10": 0.25, "HSE06-D3(BJ)": 0.45, "rev-vdW-DF2": 0.31, "RPBE": 0.88, "ωB97M-V on a cluster": 0.32}, "agreement": "The slab's 3 methods with dispersion agree on the sign, and span 0.20 eV, or 80% of r²SCAN+rVV10's value. RPBE, without dispersion, has the same sign as r²SCAN+rVV10.", "zero_point_term_to_add_eV": {"r²SCAN+rVV10": 0.07}}, {"quantity": "desorption energy of what leaves", "definition": "The energy of the products apart less that of the path's end. It includes the surface's relaxation afterwards, and no barrier to it was searched for.", "eV": {"r²SCAN+rVV10": 0.3, "HSE06-D3(BJ)": 0.28, "rev-vdW-DF2": 0.27, "RPBE": 0.04, "ωB97M-V on a cluster": 0.27}, "agreement": "The slab's 3 methods with dispersion agree on the sign, and span 0.03 eV, or 10% of r²SCAN+rVV10's value. RPBE, without dispersion, has the same sign as r²SCAN+rVV10.", "zero_point_term_to_add_eV": {"r²SCAN+rVV10": -0.06}}], "rate_constants": {"about": "log₁₀ of rates in s⁻¹ over one saddle at one site, by harmonic transition-state theory. Each takes its method's energies, and r²SCAN+rVV10's quantum vibrations of the atoms that the zero-point terms cover, with those under 50 cm⁻¹ raised to that. The spread is that of the methods with dispersion. It isn't the whole error, since tunnelling, other paths, anharmonic motion and the other atoms' entropy are left out. None is given where a barrier is too low for the theory, or from a molecule that the method binds by under 3kT. They haven't been checked against measurements, and aren't rates of growth or etching.", "tables": [{"of": "From the path's start over the saddle. The molecule can desorb instead, so this doesn't rank gases by how readily they react.", "rates": [{"celsius": 25, "log10_per_second": {"r²SCAN+rVV10": -24.7, "HSE06-D3(BJ)": -29.3, "rev-vdW-DF2": -21.8, "RPBE": null, "ωB97M-V on a cluster": -29.8}, "spread_in_decades": 8.0}, {"celsius": 250, "log10_per_second": {"r²SCAN+rVV10": -9.3, "HSE06-D3(BJ)": -11.9, "rev-vdW-DF2": -7.6, "RPBE": null, "ωB97M-V on a cluster": -12.2}, "spread_in_decades": 4.6}, {"celsius": 600, "log10_per_second": {"r²SCAN+rVV10": -1.1, "HSE06-D3(BJ)": -2.6, "rev-vdW-DF2": -0.1, "RPBE": null, "ωB97M-V on a cluster": -2.8}, "spread_in_decades": 2.7}]}, {"of": "Backwards from the path's end over the saddle. The molecule can desorb instead, so this doesn't rank gases by how readily they react.", "rates": [{"celsius": 25, "log10_per_second": {"r²SCAN+rVV10": -9.8, "HSE06-D3(BJ)": -12.5, "rev-vdW-DF2": -7.2, "RPBE": null, "ωB97M-V on a cluster": -15.4}, "spread_in_decades": 8.2}, {"celsius": 250, "log10_per_second": {"r²SCAN+rVV10": -0.9, "HSE06-D3(BJ)": -2.4, "rev-vdW-DF2": 0.6, "RPBE": null, "ωB97M-V on a cluster": -4.1}, "spread_in_decades": 4.7}, {"celsius": 600, "log10_per_second": {"r²SCAN+rVV10": 3.8, "HSE06-D3(BJ)": null, "rev-vdW-DF2": null, "RPBE": null, "ωB97M-V on a cluster": null}}]}]}, "states": {"about": "All of these are r²SCAN+rVV10's, unless a key names another method. An atom's number is its place in the cell, and a bonded neighbour is any atom within about 1.3 times the sum of the covalent radii, which at a saddle can be a mere contact. Energies count from the surface before the step, with any arriving gas far away. An imaginary wavenumber is from DFT's curvature along a direction that the optimiser's model gave, so its size is roughly a lower limit. Stiff vibrations are the harmonic ones above 1300 cm⁻¹, of the atoms around the reacting bonds alone. A slab's gap and edges are those of the whole thin slab at its k-points, surface states and underside included, so they aren't the material's own. Those points omit Γ, so they can overstate even the slab's gap, and serve only to compare states. Where a molecule has no bound empty level, its LUMO is a state of its box. The dipole is the whole cell's, and is positive where its positive end is on top. Bader's charges are left out where their basins were doubtful, and on a slab with covalent bonds between like atoms, where their signs can mislead. Hirshfeld's are on another scale, and are usually several times smaller. ", "in_order": [{"state": "the surface before the step", "is": "a minimum", "lengths_Å": {"Ge46–Ge40": 2.44}, "stiff_vibrations_per_cm": [2039, 2061, 2065], "bonded_neighbours_Å": {"Ge40": "Ge46 2.44, Ge50 2.44, Ge49 2.44, Ge31 2.44", "Ge46": "H64 1.54, Ge40 2.44, Ge39 2.44, Ge37 2.44"}, "hirshfeld_charges_e": {"Ge40": 0.0, "Ge46": 0.06}, "gap_eV": {"r²SCAN+rVV10": 1.49, "HSE06-D3(BJ)": 1.82}, "band_edges_from_the_vacuum_eV": {"r²SCAN+rVV10": {"highest_filled": -4.69, "lowest_empty": -3.21}, "HSE06-D3(BJ)": {"highest_filled": -4.86, "lowest_empty": -3.04}}, "dipole_e_Å": 0.0}, {"state": "the first arriving gas", "is": "a molecule of HF", "lengths_Å": {"F73–H74": 0.92}, "stiff_vibrations_per_cm": [4055], "bonded_neighbours_Å": {"F73": "H74 0.92", "H74": "F73 0.92"}, "hirshfeld_charges_e": {"F73": -0.22, "H74": 0.22}, "homo_lumo_gap_eV": {"r²SCAN+rVV10": 9.72, "HSE06-D3(BJ)": 10.73}}, {"state": "the second arriving gas", "is": "a molecule of H₂O", "lengths_Å": {"O75–H76": 0.96}, "stiff_vibrations_per_cm": [1629, 3778, 3882], "bonded_neighbours_Å": {"O75": "H76 0.96, H77 0.96", "H76": "O75 0.96"}, "hirshfeld_charges_e": {"O75": -0.31, "H76": 0.15}, "homo_lumo_gap_eV": {"r²SCAN+rVV10": 7.19, "HSE06-D3(BJ)": 7.95}}, {"state": "the path's start", "is": "a minimum", "energy_eV": -0.72, "lengths_Å": {"Ge46–F73": 3.4, "O75–H74": 1.6, "Ge40–H76": 3.41, "F73–H74": 0.96, "O75–H76": 0.97, "Ge46–Ge40": 2.44}, "stiff_vibrations_per_cm": [1630, 1981, 2059, 2090, 3280, 3671, 3817], "bonded_neighbours_Å": {"Ge40": "Ge50 2.44, Ge49 2.44, Ge46 2.44, Ge31 2.45", "Ge46": "H64 1.54, Ge37 2.43, Ge39 2.44, Ge40 2.44", "F73": "H74 0.96", "H74": "F73 0.96", "O75": "H77 0.96, H76 0.97", "H76": "O75 0.97"}, "hirshfeld_charges_e": {"Ge40": 0.0, "Ge46": 0.05, "F73": -0.22, "H74": 0.12, "O75": -0.21, "H76": 0.14}, "gap_eV": {"r²SCAN+rVV10": 1.49, "HSE06-D3(BJ)": 1.82}, "dipole_e_Å": 0.02}, {"state": "the saddle", "is": "a saddle", "energy_eV": 1.57, "lengths_Å": {"Ge46–F73": 2.74, "O75–H74": 1.04, "Ge40–H76": 1.82, "F73–H74": 1.4, "O75–H76": 1.63, "Ge46–Ge40": 2.77}, "angles_deg": {"H74–F73–Ge46": 81, "Ge40–Ge46–F73": 73, "F73–H74–O75": 159, "H76–O75–H74": 80, "O75–H76–Ge40": 125, "Ge46–Ge40–H76": 40}, "imaginary_wavenumber_per_cm": 696, "stiff_vibrations_per_cm": [1613, 2041, 2101, 2134, 2459, 3795], "bonded_neighbours_Å": {"Ge40": "H76 1.82, Ge50 2.44, Ge49 2.44, Ge31 2.50, Ge46 2.77", "Ge46": "H64 1.54, H76 1.81, Ge39 2.42, Ge37 2.44, Ge40 2.77", "F73": "none", "H74": "O75 1.04", "O75": "H77 0.96, H74 1.04", "H76": "Ge46 1.81, Ge40 1.82"}, "hirshfeld_charges_e": {"Ge40": 0.08, "Ge46": 0.12, "F73": -0.3, "H74": 0.09, "O75": -0.23, "H76": 0.01}, "gap_eV": {"r²SCAN+rVV10": 1.42, "HSE06-D3(BJ)": 1.78}, "dipole_e_Å": -0.11}, {"state": "the path's end", "is": "a minimum", "energy_eV": 0.25, "lengths_Å": {"Ge46–F73": 1.8, "O75–H74": 0.97, "Ge40–H76": 1.54, "F73–H74": 1.81, "O75–H76": 4.38, "Ge46–Ge40": 3.52}, "stiff_vibrations_per_cm": [1639, 2008, 2053, 2086, 2109, 3649, 3843], "bonded_neighbours_Å": {"Ge40": "H76 1.54, Ge31 2.40, Ge50 2.41, Ge49 2.41", "Ge46": "H64 1.55, F73 1.80, Ge39 2.44, Ge37 2.45", "F73": "Ge46 1.80", "H74": "O75 0.97", "O75": "H77 0.96, H74 0.97", "H76": "Ge40 1.54"}, "hirshfeld_charges_e": {"Ge40": 0.05, "Ge46": 0.23, "F73": -0.2, "H74": 0.1, "O75": -0.3, "H76": -0.09}, "gap_eV": {"r²SCAN+rVV10": 1.55, "HSE06-D3(BJ)": 1.88}, "dipole_e_Å": -0.03}, {"state": "the surface after the step", "is": "a minimum", "lengths_Å": {"Ge46–F73": 1.78, "Ge40–H76": 1.53, "Ge46–Ge40": 3.51}, "stiff_vibrations_per_cm": [2015, 2064, 2088, 2093], "bonded_neighbours_Å": {"Ge40": "H76 1.53, Ge31 2.40, Ge50 2.41, Ge49 2.41", "Ge46": "H64 1.55, F73 1.78, Ge39 2.45, Ge37 2.45", "F73": "Ge46 1.78", "H76": "Ge40 1.53"}, "hirshfeld_charges_e": {"Ge40": 0.05, "Ge46": 0.23, "F73": -0.24, "H76": -0.09}, "gap_eV": {"r²SCAN+rVV10": 1.55, "HSE06-D3(BJ)": 1.88}, "band_edges_from_the_vacuum_eV": {"r²SCAN+rVV10": {"highest_filled": -4.94, "lowest_empty": -3.39}, "HSE06-D3(BJ)": {"highest_filled": -5.12, "lowest_empty": -3.24}}, "dipole_e_Å": -0.16}, {"state": "the leaving gas", "is": "a molecule of H₂O", "lengths_Å": {"O75–H74": 0.96}, "stiff_vibrations_per_cm": [1635, 3781, 3885], "bonded_neighbours_Å": {"H74": "O75 0.96", "O75": "H74 0.96, H77 0.96"}, "hirshfeld_charges_e": {"H74": 0.15, "O75": -0.31}, "homo_lumo_gap_eV": {"r²SCAN+rVV10": 7.19, "HSE06-D3(BJ)": 7.96}}]}, "structures": {"about": "Positions in Å of the reacting groups and the atoms that hold them, with the vacuum along +z. The minima and saddles are r²SCAN+rVV10's. The slab is periodic in its plane, so two bonded atoms may be printed a cell apart.", "the path's start": "Ge31 6.01 8.09 11.62; Ge37 1.99 8.08 14.03; Ge39 4.01 4.62 14.09; Ge40 6.00 8.07 14.08; Ge46 3.98 6.93 14.85; Ge49 8.02 6.94 14.85; Ge50 6.00 10.40 14.82; H64 3.89 6.98 16.39; F73 6.03 5.71 17.26; H74 6.03 6.61 17.57; O75 5.93 8.13 18.09; H76 6.14 8.79 17.41; H77 5.02 8.31 18.34", "the saddle": "Ge31 5.96 8.06 11.65; Ge37 2.02 8.13 14.00; Ge39 4.07 4.57 14.05; Ge40 6.14 8.16 14.14; Ge46 3.85 6.82 14.93; Ge49 8.07 6.90 14.93; Ge50 6.05 10.49 14.86; H64 3.44 6.67 16.41; F73 5.95 5.69 16.27; H74 5.87 6.89 16.98; O75 5.74 7.91 17.16; H76 5.16 7.83 15.64; H77 4.97 7.99 17.74", "the path's end": "Ge31 6.08 8.13 11.51; Ge37 1.92 8.08 14.15; Ge39 3.93 4.52 14.13; Ge40 6.07 8.11 13.91; Ge46 3.33 6.51 15.40; Ge49 7.93 6.89 14.83; Ge50 5.94 10.33 14.84; H64 2.46 6.03 16.60; F73 4.69 7.15 16.40; H74 4.29 8.57 17.46; O75 3.92 9.39 17.82; H76 4.75 7.34 14.03; H77 3.58 9.15 18.69"}, "run_times": ["search for the step's paths with the learned potential PET-MAD and D3(BJ) (77 atoms): 1,910 s on 16 vCPUs (AMD EPYC).", "starts for a second search with the learned potential PET-MAD and D3(BJ) (77 atoms): 157 s on 8 vCPUs (AMD EPYC).", "searches for saddles and their ends with a learned potential, and not DFT (77 atoms): 39 s on one shared H100.", "single points on a second search's paths with the learned potential PET-MAD and D3(BJ) (77 atoms): 42 s on 4 vCPUs (Intel Xeon).", "search for the lowest product with the learned potential PET-MAD and D3(BJ), 2 runs (74 to 77 atoms): 175 to 176 s each on 16 vCPUs (AMD EPYC).", "first guesses at the step's saddles with the learned potential PET-MAD and D3(BJ) (74 atoms): 301 s on 16 vCPUs (AMD EPYC).", "relaxations with a learned potential, and not DFT (74 atoms): 25 s on one shared H100.", "checks of the proposed structures with the learned potential PET-MAD and D3(BJ) (74 atoms): 18 s on 8 vCPUs (AMD EPYC).", "single points of a molecule or a capped cluster in HSE06-D3(BJ), ωB97M-V, r²SCAN+rVV10, in a triple-zeta basis, in PySCF, 5 runs (23 to 28 atoms): 204 to 385 s each on 16 vCPUs (AMD EPYC, Intel Xeon).", "single points of a molecule or a capped cluster in HSE06-D3(BJ), ωB97M-V, r²SCAN+rVV10, in a triple-zeta basis, in PySCF, 3 runs (2 to 3 atoms): 10 to 12 s each on 8 vCPUs (AMD EPYC)."]}